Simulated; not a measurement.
{"material": "amorphous SiO₂/largely crystalline HfO₂ with an oxide layer of 75% Sr and 25% Te", "family": "dipole layers between amorphous silica and largely crystalline hafnia", "design": {"dopant": "Te", "codopant": "Sr", "share": 75}, "added_cations_1e14_per_cm2": {"Sr": 5.44, "Te": 1.81}, "method": "Learned potentials made this structure. NEP89 quenched the two films, and PET-MAD relaxed them, and then, with every mass set to 25 u, melted the middle of the stack at 5000 K, held it at 3200 K for 4.5 ps, cooled it to 1400 K in 9 ps and then to 100 K, and relaxed it. r²SCAN at 500 eV (PAW, Γ point, dipole correction) then relaxed it for up to 12 steps, towards 0.12 eV/Å. Atoms tagged 0 stayed where the potentials put them, and those tagged 2 moved as one body. The undoped stacks' and crystalline oxides' values were calculated beforehand in the DFT code, with the same PAW files. A threshold shift is the vacuum step of a blank, which is the same stack with a layer of HfO₂, less this stack's.", "check_against_measurements": "This method missed its check: for six elements, differences between mean shifts were 0.32 V off, where 0.25 was allowed and predicting no change gives 0.44. That supports a large change's direction, and not its size. The other quantities are unchecked. Measured with Sr alone, in other stacks: the most negative of five caps of unknown dose (Kirsch et al., Applied Physics Letters, 2008), whose shifts were 0.25 to 0.6 V in size (Sivasubramani et al., VLSI Symposium 2007). No measured shift was compared for Te.", "limits": "There is no silicon channel, gate metal or fixed charge, and the layer was put at the interface by hand. The potentials have no explicit long-range electrostatics. PET-MAD's energies favour large dipoles more than r²SCAN's do, so it probably exaggerates differences between layers. The slab's free faces can set its gap. The melt's height is fixed by an assumed volume for each oxide, which the added thickness mostly repeats.", "note": "This is one small glass. Its step scatters from glass to glass by 0.6 to 1.2 V, depending on the layer, so only the mean of many is a prediction. A state's shares are as the DFT code divides it among the atoms, and another division would give other shares.", "zero_of_the_shifts": "The blank only adds HfO₂ to HfO₂, which should shift nothing, yet its vacuum step lies 0.26 ± 0.05 V from that of the stack with no layer, for an unknown cause. So the zero of these shifts is unsure by about that much, and those from the blank were mostly more negative than the measured ones.", "threshold_shift_of_all_cells_V": {"mean": -1.175, "standard_error": 0.09, "cells": 128, "mean_from_the_stack_with_no_layer": -0.911}, "r2SCAN": {"vacuum_step_hafnia_less_silica_eV": -1.461, "slab_gap_eV": 3.601, "highest_filled_state_shares": {"Si": 0.05, "O": 0.94, "Hf": 0.0, "Sr": 0.01, "Te": 0.0}, "lowest_empty_state_shares": {"Si": 0.01, "O": 0.46, "Hf": 0.04, "Sr": 0.05, "Te": 0.45}, "threshold_shift_V": -0.56, "largest_force_left_eV_per_angstrom": 0.103, "dopants": {"Sr": {"effective_coordination_number": 5.04, "oxygen_bond_angstrom": 2.553, "share_of_its_oxygens_on_Si": 0.43, "share_of_its_oxygens_on_Hf": 0.61}, "Te": {"effective_coordination_number": 3.34, "oxygen_bond_angstrom": 1.91, "share_of_its_oxygens_on_Si": 0.14, "share_of_its_oxygens_on_Hf": 0.71}}, "Si_O_Si_bridges": 43, "oxygens_on_one_Si": 10, "O_O_bonds": 0}, "structure_from_the_learned_potentials": {"cell_angstrom": [10.5, 10.5, 29.0], "elements": "Si O O Si O O Si O O O O O O O O O O O Si Si O Si O O O O Si Si O O Si O O Si Si O Si O Si Si O O O O Si Si O O O O O O O Si Si O O O Si Si Si O O Si O O O Si O O O Si O Hf Hf O Hf O O O Hf O O Hf O O O O O O Hf Hf Hf O O O O Hf O Hf Hf O O Hf Hf O O Hf O Hf Hf O Hf O Hf O Hf O O O O O Hf O O Hf O O O Hf O O O O O O O O O O O Hf O Hf O O Sr Sr Sr O O Te Te O O Sr O O Sr O O Sr", "tags": "110110010111001001101111011001000100010100000111100100100011011010001010111222122112212221121211222211121221122221121111221122121121211221221112111111111111111111", "positions_angstrom": [[1.451, 9.762, 11.521], [3.474, 6.857, 9.577], [6.627, 9.704, 5.268], [10.494, 8.009, 13.464], [8.092, 4.279, 13.539], [6.718, 4.893, 7.462], [4.509, 2.993, 8.175], [5.872, 2.95, 9.053], [7.6, 8.615, 7.56], [0.869, 7.919, 14.818], [4.906, 8.044, 11.591], [2.151, 0.707, 11.842], [5.556, 5.339, 5.125], [1.045, 4.351, 5.785], [3.932, 9.625, 9.682], [8.348, 3.036, 8.125], [1.243, 9.675, 5.399], [7.656, 4.695, 9.953], [3.767, 8.177, 10.502], [0.204, 8.68, 6.175], [2.479, 8.535, 11.467], [6.557, 4.136, 12.896], [2.262, 3.138, 10.619], [0.745, 9.947, 10.094], [4.457, 6.346, 7.244], [5.509, 4.449, 14.08], [10.398, 6.3, 10.978], [7.862, 9.688, 6.345], [9.864, 2.401, 6.088], [3.878, 0.318, 16.477], [4.021, 10.445, 8.284], [7.293, 3.114, 5.677], [2.915, 6.08, 5.151], [0.855, 3.418, 9.759], [3.371, 5.82, 8.307], [4.822, 3.277, 6.595], [7.117, 3.914, 8.705], [8.932, 8.898, 9.737], [1.555, 5.878, 6.041], [7.358, 6.082, 10.726], [3.652, 4.265, 8.724], [3.831, 10.454, 5.164], [1.917, 5.953, 7.622], [3.85, 1.557, 8.374], [6.113, 4.17, 6.123], [1.5, 2.207, 11.736], [6.863, 7.26, 9.745], [0.447, 6.794, 12.432], [6.559, 2.617, 12.358], [1.891, 1.73, 6.017], [5.171, 9.845, 7.303], [0.425, 9.45, 12.731], [8.015, 0.734, 6.833], [0.844, 2.901, 6.522], [7.809, 9.256, 14.464], [9.223, 9.119, 5.667], [2.683, 10.059, 7.449], [0.941, 3.118, 8.135], [10.455, 8.762, 9.323], [7.403, 8.752, 9.2], [2.395, 0.167, 5.962], [8.821, 6.433, 11.271], [0.683, 3.981, 16.268], [8.362, 2.306, 6.654], [0.091, 2.265, 10.754], [4.749, 7.971, 5.245], [0.517, 7.113, 5.784], [4.431, 6.442, 5.63], [0.448, 7.318, 9.851], [0.293, 8.938, 7.782], [0.287, 4.85, 10.303], [5.069, 9.499, 5.704], [8.027, 8.905, 16.072], [9.501, 4.246, 17.791], [1.192, 6.171, 15.866], [3.732, 9.134, 22.056], [4.85, 7.386, 22.345], [6.215, 0.383, 23.817], [7.404, 7.38, 19.415], [3.731, 5.639, 22.056], [4.848, 0.385, 22.342], [3.576, 3.532, 16.42], [8.372, 6.191, 17.148], [7.513, 9.128, 23.446], [3.732, 2.137, 22.054], [10.233, 7.383, 20.254], [8.983, 5.632, 22.057], [6.259, 2.129, 21.859], [8.658, 0.379, 23.868], [9.832, 5.838, 14.921], [8.481, 8.128, 17.845], [2.265, 9.133, 23.45], [4.101, 3.806, 18.358], [3.408, 3.887, 23.869], [6.371, 5.533, 11.93], [5.207, 3.968, 20.175], [8.657, 3.877, 23.866], [4.847, 3.888, 22.342], [8.662, 7.381, 23.874], [7.51, 2.128, 23.443], [3.92, 0.586, 18.519], [5.009, 7.242, 20.239], [0.302, 5.857, 17.914], [2.262, 2.135, 23.445], [3.772, 7.11, 18.387], [0.966, 3.885, 23.818], [8.984, 9.128, 22.056], [0.75, 9.136, 19.689], [5.263, 5.615, 18.068], [10.102, 7.38, 22.348], [10.098, 3.88, 22.343], [1.013, 9.124, 21.865], [7.513, 5.629, 23.446], [2.775, 2.412, 19.036], [6.094, 9.0, 19.751], [3.414, 7.387, 23.875], [0.872, 2.004, 19.633], [7.964, 4.295, 19.168], [5.278, 2.092, 18.035], [4.605, 9.029, 18.351], [6.261, 9.127, 21.861], [6.22, 7.381, 23.819], [2.082, 3.347, 15.052], [2.852, 5.277, 19.046], [6.216, 3.883, 23.817], [2.262, 5.636, 23.448], [5.099, 0.313, 20.186], [1.009, 2.129, 21.861], [8.208, 3.788, 16.21], [1.085, 5.875, 19.753], [6.26, 5.63, 21.86], [2.007, 0.098, 19.04], [1.01, 5.629, 21.863], [0.202, 3.963, 20.028], [9.952, 2.257, 18.194], [3.408, 0.386, 23.867], [8.982, 2.128, 22.053], [10.238, 9.015, 17.961], [0.971, 7.38, 23.824], [0.967, 0.385, 23.818], [10.25, 0.402, 20.271], [6.484, 5.545, 19.711], [7.523, 9.853, 18.669], [10.098, 0.379, 22.343], [1.101, 2.754, 13.181], [1.334, 1.17, 15.599], [8.959, 2.118, 12.761], [5.566, 2.437, 15.509], [7.185, 1.937, 19.626], [2.834, 7.041, 16.681], [6.632, 9.979, 9.818], [2.791, 0.177, 14.959], [8.055, 5.483, 15.245], [6.32, 8.978, 13.923], [2.185, 7.7, 19.51], [9.661, 0.483, 16.486], [3.565, 1.721, 14.2], [2.312, 5.236, 14.528], [5.701, 10.42, 11.846], [8.273, 0.329, 14.325], [8.895, 8.248, 13.697], [4.743, 6.799, 13.64]]}, "structure_after_r2SCAN": {"cell_angstrom": [10.5, 10.5, 29.0], "elements": "Si O O Si O O Si O O O O O O O O O O O Si Si O Si O O O O Si Si O O Si O O Si Si O Si O Si Si O O O O Si Si O O O O O O O Si Si O O O Si Si Si O O Si O O O Si O O O Si O Hf Hf O Hf O O O Hf O O Hf O O O O O O Hf Hf Hf O O O O Hf O Hf Hf O O Hf Hf O O Hf O Hf Hf O Hf O Hf O Hf O O O O O Hf O O Hf O O O Hf O O O O O O O O O O O Hf O Hf O O Sr Sr Sr O O Te Te O O Sr O O Sr O O Sr", "tags": "110110010111001001101111011001000100010100000111100100100011011010001010111222122112212221121211222211121221122221121111221122121121211221221112111111111111111111", "positions_angstrom": [[1.548, 9.755, 11.454], [3.515, 6.829, 9.587], [6.627, 9.704, 5.268], [10.67, 8.019, 13.382], [8.366, 4.328, 13.316], [6.718, 4.893, 7.462], [4.509, 2.993, 8.175], [5.866, 2.967, 9.067], [7.6, 8.615, 7.56], [1.101, 7.911, 14.7], [4.95, 8.035, 11.611], [2.312, 0.675, 11.702], [5.556, 5.339, 5.125], [1.045, 4.351, 5.785], [3.952, 9.595, 9.662], [8.348, 3.036, 8.125], [1.243, 9.675, 5.399], [7.717, 4.71, 9.913], [3.83, 8.153, 10.5], [0.204, 8.68, 6.175], [2.513, 8.49, 11.416], [6.777, 4.138, 12.836], [2.365, 3.142, 10.55], [0.772, 9.935, 10.071], [4.457, 6.346, 7.244], [5.847, 4.429, 14.112], [10.456, 6.292, 10.933], [7.862, 9.688, 6.345], [9.864, 2.401, 6.088], [4.393, 0.25, 16.141], [4.021, 10.445, 8.284], [7.293, 3.114, 5.677], [2.915, 6.08, 5.151], [0.924, 3.417, 9.746], [3.371, 5.82, 8.307], [4.822, 3.277, 6.595], [7.117, 3.914, 8.705], [8.936, 8.945, 9.748], [1.555, 5.878, 6.041], [7.428, 6.09, 10.699], [3.652, 4.265, 8.724], [3.831, 10.454, 5.164], [1.917, 5.953, 7.622], [3.85, 1.557, 8.374], [6.113, 4.17, 6.123], [1.66, 2.166, 11.648], [6.91, 7.268, 9.74], [0.573, 6.807, 12.345], [6.754, 2.586, 12.383], [1.891, 1.73, 6.017], [5.171, 9.845, 7.303], [0.565, 9.501, 12.711], [8.015, 0.734, 6.833], [0.844, 2.901, 6.522], [8.017, 9.224, 14.416], [9.223, 9.119, 5.667], [2.683, 10.059, 7.449], [0.941, 3.118, 8.135], [10.451, 8.765, 9.316], [7.414, 8.764, 9.193], [2.395, 0.167, 5.962], [8.887, 6.434, 11.256], [1.176, 3.921, 16.079], [8.362, 2.306, 6.654], [0.21, 2.24, 10.737], [4.749, 7.971, 5.245], [0.517, 7.113, 5.784], [4.431, 6.442, 5.63], [0.436, 7.301, 9.775], [0.293, 8.938, 7.782], [0.354, 4.835, 10.293], [5.069, 9.499, 5.704], [8.365, 8.746, 15.964], [9.992, 4.166, 17.518], [1.592, 6.134, 15.617], [4.269, 9.062, 21.705], [5.386, 7.314, 21.994], [6.752, 0.311, 23.466], [7.928, 7.302, 19.221], [4.268, 5.568, 21.705], [5.384, 0.313, 21.991], [4.054, 3.381, 16.118], [8.78, 6.047, 17.004], [8.05, 9.056, 23.094], [4.269, 2.065, 21.703], [10.759, 7.327, 19.896], [9.52, 5.56, 21.705], [6.796, 2.057, 21.507], [9.194, 0.307, 23.516], [10.206, 5.727, 14.761], [9.037, 7.996, 17.669], [2.801, 9.061, 23.098], [4.63, 3.719, 18.022], [3.945, 3.815, 23.517], [6.451, 5.51, 11.891], [5.712, 3.909, 19.834], [9.194, 3.805, 23.515], [5.384, 3.816, 21.991], [9.199, 7.309, 23.522], [8.046, 2.056, 23.092], [4.447, 0.513, 18.182], [5.501, 7.159, 19.876], [0.757, 5.858, 17.606], [2.799, 2.063, 23.093], [4.299, 7.033, 18.004], [1.503, 3.813, 23.467], [9.521, 9.056, 21.705], [1.308, 9.072, 19.345], [5.787, 5.537, 17.711], [10.638, 7.308, 21.997], [10.634, 3.808, 21.992], [1.55, 9.052, 21.514], [8.049, 5.558, 23.094], [3.319, 2.336, 18.739], [6.594, 8.918, 19.422], [3.95, 7.315, 23.524], [1.398, 1.924, 19.283], [8.48, 4.161, 18.928], [5.813, 1.999, 17.704], [5.136, 8.953, 17.99], [6.797, 9.055, 21.51], [6.757, 7.309, 23.468], [2.522, 3.277, 14.835], [3.35, 5.207, 18.625], [6.753, 3.812, 23.466], [2.798, 5.564, 23.097], [5.611, 0.232, 19.847], [1.546, 2.057, 21.509], [8.654, 3.685, 15.952], [1.626, 5.813, 19.411], [6.797, 5.558, 21.509], [2.521, 0.042, 18.654], [1.547, 5.557, 21.512], [0.74, 3.902, 19.648], [10.424, 2.159, 17.891], [3.945, 0.314, 23.516], [9.518, 2.056, 21.702], [10.784, 8.928, 17.64], [1.507, 7.308, 23.472], [1.503, 0.313, 23.467], [10.793, 0.324, 19.928], [7.01, 5.46, 19.36], [8.102, 9.758, 18.454], [10.635, 0.307, 21.992], [1.339, 2.688, 13.116], [1.826, 1.09, 15.423], [9.174, 2.1, 12.76], [6.053, 2.197, 15.197], [7.743, 1.814, 19.286], [3.357, 6.993, 16.271], [6.603, 9.979, 9.768], [3.214, 0.072, 14.708], [8.42, 5.415, 15.086], [6.514, 9.023, 13.905], [2.724, 7.622, 19.144], [10.13, 0.347, 16.253], [3.981, 1.554, 13.852], [2.697, 5.172, 14.262], [5.776, 10.406, 11.856], [8.485, 0.308, 14.34], [9.07, 8.226, 13.588], [4.848, 6.699, 13.695]]}, "run_times": ["melt and quench of 2 cells with the learned potential PET-MAD, 64 runs (162 atoms): 2,706 to 5,179 s each on 4 vCPUs (AMD EPYC, Intel Xeon).", "r²SCAN relaxation, 128 runs (162 atoms): 121 to 1,333 s each on 16 vCPUs (AMD EPYC, Intel Xeon).", "HSE06 single point, 4 runs (162 atoms): 609 to 1,243 s each on 16 vCPUs (AMD EPYC, Intel Xeon)."]}